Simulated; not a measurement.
{"formula": "ScIBr", "space_group": "P2_1/m", "property": "magnetic ground state among collinear orders", "method": {"name": "r²SCAN+rVV10", "program": "dft", "known_error": "On insulators without a U in our tests, it told rightly whether a magnet has a net moment or is an antiferromagnet in 124 of 135, missed measured ordered moments by 0.4 μB on average, and gave an order to 9 of 22 that really have none. Its competing phases and elements may have used any of our builds. Put on one zero, their energies agreed within 0.13 meV per atom in nine of ten, but about one magnetic run in fifty ended in another state."}, "notes": ["The moments are spins alone, and a site's is that within a sphere whose radius is about 0.4 of its atom's shortest bond.", "The values with spin–orbit coupling rest on a further run, with no atom moved and the spins started along c. All the others leave it out.", "Without a U, the gap in r²SCAN+rVV10 of a compound with moments on an open d shell can be several times too narrow."], "caution": "Some of these results are doubtful; see the notes after them.", "values": {"magnetic_order": "antiferromagnetic", "kind_of_order_is_decided_in_this_method": true, "net_moment_μB_per_formula_unit": 0.0, "site_moments_μB": {"Sc": [0.57, -0.57]}, "with_spin_orbit": {"sizes_of_spin_moments_μB": {"Sc": 0.57}}, "without_it_on_the_same_k_points": {"sizes_of_spin_moments_μB": {"Sc": 0.57}}, "list_of_orders": [{"order": "the ground state's order (spins opposed in all of the Sc–Sc pairs at 4.29 Å and all at 7.32 Å)", "energy_meV_per_magnetic_atom": -2.2}, {"order": "spins opposed in all of the Sc–Sc pairs at 4.29 Å and half at 7.32 Å", "energy_meV_per_magnetic_atom": -2.1}, {"order": "spins opposed in all of the Sc–Sc pairs at 4.29 Å and none at 7.32 Å", "energy_meV_per_magnetic_atom": -2.1}, {"order": "spins opposed in none of the Sc–Sc pairs at 4.29 Å and all at 7.32 Å", "energy_meV_per_magnetic_atom": -0.3}, {"order": "parallel spins", "energy_meV_per_magnetic_atom": 0}]}, "structure": {"cell": {"a": 6.606, "b": 3.873, "c": 7.318, "beta": 95.76}, "sites": [["Sc", "2e", 0.2122, 0.25, 0.002], ["I", "2e", 0.8752, 0.25, 0.7141], ["Br", "2e", 0.6084, 0.25, 0.1976]], "relaxed_in": "r²SCAN+rVV10", "starting_structure": "a calculated one from the Alexandria database"}, "ground_state": {"method": "r²SCAN+rVV10", "program": "dft", "energy_above_hull_meV_per_atom": 8}, "notes_on_the_results": {"notes": ["By their coarse meshes of k-points, the list's energies can be several meV off.", "Spins are parallel out to 3.87 Å, and opposed in all of the Sc–Sc pairs at 4.27 Å. The spins form (1 0 −1) layers 2.2 to 3.0 Å apart, two up and two down.", "This is the lowest state found from 16 collinear starts. The list's distances and energies, per Sc, are from rougher runs with fewer k-points, on the structure relaxed from parallel spins. With the two compared states relaxed and with the full k-points, this state lies 2.7 meV per Sc below parallel spins. The list leaves out further states, from −0.1 up."]}}